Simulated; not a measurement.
{"formula": "BaCaSn", "space_group": "Pnma", "property": "orbital make-up of the electronic states", "method": {"name": "r²SCAN, with Löwdin's projections of the states", "program": "our DFT code", "known_error": "In our tests on 61 crystals, our DFT code and VASP agreed within 0.05 eV on a centre and 1 point on a share nine times in ten, but another choice of orbitals often changes a share by 10 to 60% of itself, and typically moves a centre by 0.1 eV, or by 0.3 for an early metal's d and 0.7 for a metal's p."}, "notes": ["Our DFT code projects the states on free atoms' orbitals, made orthogonal by Löwdin's method, and our own script averages over energy, so counts and shares are approximate.", "A shell's centre is the mean energy of the middle 80% of its filled states, over all its element's atoms, and its marks are the means around their 10% and 90% points. Its count includes its share of the bonds, so a formally empty shell has one too.", "Energies are from the valence-band top, and states are counted down to −17 eV. A shell may have gaps between its marks, so its centre is a mean and needn't be a level. Weight in a distant band can pull a mark far out, and the centre too.", "The shares of the highest filled and the lowest empty state are means over any states that are degenerate with them. Those within 0.3 eV can differ, since a flatter band nearby can outweigh that state.", "The rest of the states lies in shells that aren't named, such as most elements' outer s, or in no orbital, as between the atoms. Most metals' empty p shells aren't projected on, so their neighbours' counts and shares take in part of that weight.", "The empty d shells of Ba and Ca are projected on for the shares, and not for the counts.", "The d shells of Ba and Ca are wide enough to take in part of the neighbours' states, so their weight in the filled states can be too high.", "These states are calculated without spin–orbit coupling, which would split Ba 5p and Sn 5p."], "values": {"filled_shells": {"Ba 5p": {"electrons_per_atom": 6.0, "centre_eV": -13.9, "lower_mark_eV": -14.0, "upper_mark_eV": -13.8}, "Sn 5s": {"electrons_per_atom": 1.7, "centre_eV": -6.28, "lower_mark_eV": -6.6, "upper_mark_eV": -5.6}, "Sn 5p": {"electrons_per_atom": 4.5, "centre_eV": -0.84, "lower_mark_eV": -1.9, "upper_mark_eV": -0.3}}, "shares_within_0.3_eV_of_the_valence_band_top_percent": {"Sn 5p": 64, "Ca 3d": 17, "Ba 5d": 14, "the rest": 5}, "shares_within_0.3_eV_of_the_conduction_band_bottom_percent": {"Ba 5d": 57, "Ca 3d": 21, "Sn 5p": 9, "the rest": 12}, "shares_of_the_highest_filled_state_percent": {"Sn 5p": 72, "Ca 3d": 17, "Ba 5d": 6, "the rest": 5}, "shares_of_the_lowest_empty_state_percent": {"Ba 5d": 58, "Ca 3d": 20, "Sn 5p": 6, "the rest": 15}}, "structure": {"cell": {"a": 8.898, "b": 5.318, "c": 9.674}, "sites": [["Ba", "4c", 0.0207, 0.25, 0.1818], ["Ca", "4c", 0.1441, 0.25, 0.5728], ["Sn", "4c", 0.2768, 0.25, 0.8928]], "relaxed_in": "r²SCAN", "starting_structure": "a calculated one from the Materials Project"}, "ground_state": {"method": "r²SCAN", "program": "our DFT code", "energy_above_hull_meV_per_atom": 0, "magnetic_order": "none"}, "notes_on_the_results": {"notes": ["The highest energy at which Ba 5p holds most of the states is −13.77 eV, and the next band begins 6.80 eV above that.", "The remaining notes are on the crystal's structure and ground state.", "At its size, the gap in r²SCAN is typically 20 to 40% too narrow, by our tests, and can be under half the real one."]}, "run_times": {"this_property": ["Our DFT code, r²SCAN single point with density of states, 2 runs (12 atoms, 72 k-points, 462-point k-mesh for the density of states): 19 to 47 s each on 16 vCPUs (AMD EPYC).", "Of these, the runs added for the analysis of the shells used 13 vCPU-minutes.", "Of these, the runs added for the analysis of the band edges used 5.1 vCPU-minutes."]}}